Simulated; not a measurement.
{"step": "RuF* → Ru* + F*", "face": "Ru(0001)", "about": "Part of a network of reactions for the thermal atomic layer deposition of Ru on itself. The slab was cut from the crystal at rev-vdW-DF2's lattice (a = 2.711, c = 4.276 Å), and is 6.4 Å thick, with its lowest 50% of atoms held. In rev-vdW-DF2's tests of this slab with Cl, CO and an adatom, a finer k-mesh than the energies' moved an energy of adsorption by up to 0.01 eV (0.5%), a wider cell (where the site was the same) by 0.01 eV (0.6%), and more held layers by 0.07 eV (3.3%), where the percentages are of those energies' mean size.", "method": "Plane-wave PAW DFT in our DFT code. rev-vdW-DF2 made the structures and vibrations, from starts that learned potentials proposed, and r²SCAN+rVV10, optB88-vdW and RPBE are single points on those structures. optB88-vdW is close kin to rev-vdW-DF2, so their agreement shows little, and RPBE has no dispersion, so it binds large fragments too weakly. A star marks what is adsorbed. Each fragment is alone in its cell on a clean face, where a film that grows is crowded and rough. Energies are electronic, with no zero-point energy unless they say so. The slab is Ru64, with its lowest 32 atoms held, in a cell of 1.02 nm² by 22.5 Å, with a dipole correction. Its k-mesh is 2×2 shifted for structures and 3×3 shifted for energies, which are extrapolated from a Gaussian smearing of 0.2 eV. Each energy had a search for lower electronic states. rev-vdW-DF2's also tested for a magnet, and the other methods have spin only where it found one. Wavenumbers are with the slab held still, so by the reduced mass the stretch of a bond to one of its atoms is too low, by up to about half where that atom is much the lighter. Reactants and products are each at their lowest found, and apart, from runs that aren't among those timed here. Atoms count as bonded within 1.22 times the sum of their covalent radii plus 0.1 Å, and hollows of different stacking aren't told apart.", "search": "The learned potential PET-MAD began 18 scans and 40 guesses with the bonds half made, and refined the lowest, which it also tried at 24 other places. Another learned potential climbed from 32 copies of the lowest tops. DFT tried 2 of the lowest paths, and a lower one may exist. Moves between sites and conformers are taken to be faster than the step. One calculator jumped between all these structures, which is the likely cause of any warning on its trajectory's energy.", "known_errors": ["Against 15 barriers of small molecules on Ru, Rh, Ir and NiAl, derived from measurements (three are those of functionals that match molecular beams, one of them RPBE), the mean absolute error was 0.41 eV (46% of the mean size) in rev-vdW-DF2, 0.50 (55%) in r²SCAN+rVV10, 0.35 (39%) in optB88-vdW and 0.16 (18%) in RPBE. On average rev-vdW-DF2 put the 7 from the gas 0.56 eV (77%) too low, the 5 splittings on the surface 0.29 eV (31%) too low and the 3 recombinations 0.28 eV (22%) too high. In rev-vdW-DF2, 29 differences between them of over 0.2 eV (0.87 on average) were 58% off, and 86% had the right sign. So rev-vdW-DF2 missed our pass mark (0.2 eV and 25%, with differences under 50% off and 85% right in sign). RPBE met it. Trends between faces are barely tested. No measured case had a halogen, a precursor or a large ligand, or was on Mo or a silicide.", "In all 26 whole reactions that were checked against tabulated enthalpies (of metal halides, carbonyls and RuO₄), all four methods put the way from the gaseous precursor to the film too far uphill, by a mean 1.6 to 1.9 eV a molecule (47% to 57% of the mean size). Their spread doesn't show this error, and how it's shared among the steps is unknown.", "A random 162 steps were searched again on PET-MAD alone, about three times as hard and from another seed. In rev-vdW-DF2 its top was over 0.1 eV lower (about 14% of a typical barrier) in 24, and that much higher in 11. Only 10 of the lower ones were converged saddles that lead to the products, and those were at most 0.5 eV lower.", "As a test of the program alone, VASP made r²SCAN+rVV10 single points on the same structures for 1099 steps of smaller fragments without spin. Its barriers differed from our DFT code's by a mean 0.004 eV (0.6% of their mean size), and by at most 0.03."], "outcome": "The top is a saddle that was converged on DFT's forces, with a negative curvature along its mode. DFT relaxations from its two sides gave the structures before and after it. Those could stop at 0.05 eV/Å, so either may be a shelf and no true minimum.", "top_above_the_reactants_eV": {"rev-vdW-DF2": 1.11, "r²SCAN+rVV10": 1.07, "optB88-vdW": 1.09, "RPBE": 1.28, "range": "0.21 eV, 18% of their mean size (0.04 eV without RPBE)"}, "reaction_energy_eV": {"rev-vdW-DF2": 0.7, "r²SCAN+rVV10": 0.65, "optB88-vdW": 0.68, "RPBE": 0.92, "range": "0.27 eV, 37% of their mean size (0.05 eV without RPBE)", "signs": "agree"}, "rates": {"about": "By transition-state theory, at kT/h over the highest in free energy of the top and the two sides, with no tunnelling, diffusion or count of equivalent paths. Where two fragments meet, a constant is per site, and is to be multiplied by both coverages. The adsorbate's atoms vibrate harmonically on a rigid slab, with imaginary modes and those under 50 cm⁻¹ raised to that, which understates the entropy of what is loosely bound.", "°C": [200, 300, 400], "forward": {"rev-vdW-DF2_zero_point_change_to_the_top_eV": -0.02, "rev-vdW-DF2_prefactor_over_the_top_at_300_°C_per_s": "4.5e+12", "log10_rate_constant_per_s": {"rev-vdW-DF2": [1.0, 3.1, 4.5], "r²SCAN+rVV10": [1.5, 3.4, 4.8], "optB88-vdW": [1.3, 3.3, 4.7], "RPBE": [-0.8, 1.6, 3.2], "range": [2.3, 1.8, 1.6], "range_without_RPBE": [0.5, 0.3, 0.3]}}, "backward": {"rev-vdW-DF2_zero_point_change_to_the_top_eV": -0.01, "rev-vdW-DF2_prefactor_over_the_top_at_300_°C_per_s": "7.1e+12", "log10_rate_constant_per_s": {"rev-vdW-DF2": [8.6, 9.3, 9.9], "r²SCAN+rVV10": [8.4, 9.2, 9.8], "optB88-vdW": [8.7, 9.4, 9.9], "RPBE": [9.0, 9.7, 10.2], "range": [0.6, 0.5, 0.4], "range_without_RPBE": [0.3, 0.2, 0.1]}}}, "in_rev-vdW-DF2": {"apart": {"RuF*": "Ru to 3 Ru", "Ru*": "Ru to 3 Ru", "F*": "F to 3 Ru"}, "along_the_path": {"before": {"eV_against_the_top_on_the_structures_mesh": -1.11, "parting_Ru1–F2_Å": 1.87, "bonded": "Ru to 3 Ru"}, "top": {"eV_against_the_top_on_the_structures_mesh": 0.0, "parting_Ru1–F2_Å": 2.66, "bonded": "Ru to 3 Ru; F to 1 Ru"}, "after": {"eV_against_the_top_on_the_structures_mesh": -0.23, "parting_Ru1–F2_Å": 4.04, "bonded": "Ru to 3 Ru; F to 2 Ru"}}, "at_the_top": {"bonds_to_the_slab_Å": {"Ru1–Ru(s)": [2.35, 2.35, 2.46], "F2–Ru(s)": [2.07]}, "bader_charge_e": -0.58, "bader_charges_e": {"Ru1": 0.08, "F2": -0.66}, "work_function_eV": {"clean": 5.3, "with_it": 5.06}, "d_band_centre_of_the_bonded_atoms_when_clean_eV": -1.46, "largest_move_of_a_slab_atom_Å": 0.16, "wavenumbers_cm-1": "146i 52 109 110 212 386", "structure_Å": "Ru1 0.00 0.00 1.72; F2 -0.22 2.65 1.94; Ru(s) -1.48 -0.76 0.06; Ru(s) 1.47 -0.76 0.06; Ru(s) 0.00 1.82 0.06"}}, "run_times": ["a search for a fragment's poses with the learned potential PET-MAD (66 atoms): 97 s on 16 vCPUs (AMD EPYC).", "a search for a step's saddles with the learned potential PET-MAD (66 atoms): 668 s on 16 vCPUs (AMD EPYC).", "rev-vdW-DF2 search for a saddle and its ends in our DFT code, with the learned potential PET-MAD choosing the steps, 2 runs (66 atoms): 366 to 2,504 s each on 16 vCPUs (AMD EPYC).", "rev-vdW-DF2 relaxation of a slab in our DFT code (64 atoms): 29 s on 16 vCPUs (AMD EPYC).", "rev-vdW-DF2 single point on a slab in our DFT code, with a search for lower electronic states, 3 runs (64 to 66 atoms): 16 to 362 s each on 16 vCPUs (AMD EPYC).", "r²SCAN+rVV10 single point on a slab in our DFT code, with a search for lower electronic states, 2 runs (64 to 66 atoms): 130 to 187 s each on 16 vCPUs (AMD EPYC).", "optB88-vdW single point on a slab in our DFT code, with a search for lower electronic states, 2 runs (64 to 66 atoms): 32 to 71 s each on 16 vCPUs (AMD EPYC).", "RPBE single point on a slab in our DFT code, with a search for lower electronic states, 2 runs (64 to 66 atoms): 24 to 51 s each on 16 vCPUs (AMD EPYC).", "searches for saddles and their ends with a learned potential, and not DFT (66 atoms): 11 s on one shared H100.", "rev-vdW-DF2 force constants of an adsorbate by finite differences in our DFT code (66 atoms): 247 s on 16 vCPUs (AMD EPYC)."]}